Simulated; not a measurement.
{"formula": "Pb5SnS6", "space_group": "C2/m", "property": "Mössbauer parameters", "of": {"nucleus": "119Sn"}, "method": {"name": "r²SCAN+rVV10", "program": "dft", "known_error": "In our tests its isomer shifts missed 27 measured ones by 0.12 mm/s on average, and its splittings were typically a quarter off, and too large for tin(II)."}, "notes": ["The parameters are for atoms at rest. Velocities are for the γ ray of 23.87 keV. The splitting has the sign of eQVzz, for the excited level's tabulated quadrupole moment Q of −132 mb (Stone, IAEA, INDC(NDS)-0833, 2021).", "The isomer shift is against CaSnO₃ or SnO₂, from the density at the nucleus by a straight line that is fitted to the measured shifts of 27 sites. How well it ranks similar crystals hasn't been tested.", "Spin–orbit coupling is left out, which can move the gradients at and beside Pb and Sn. In our tests it moved some heavy elements' by next to nothing, and Bi's in Bi₂Se₃ by over half.", "The remaining notes are on the crystal's structure and ground state.", "Without spin–orbit coupling, the gap in r²SCAN+rVV10 of a compound of Pb, Bi or Po can be far wider than the real one, as it is in PbTe and Bi₂Te₃.", "With spin–orbit coupling a gap in r²SCAN+rVV10 is usually too narrow, so it needn't be nearer the real one than the gap without."], "values": {"sites": {"Sn": {"isomer_shift_mm_per_s": 3.89, "quadrupole_splitting_mm_per_s": -0.03, "Vzz_1e21_V_per_m2": 0.34, "asymmetry": 0.01, "Vzz_axis": "towards a neighbouring S"}}}, "structure": {"cell": {"a": 7.249, "b": 12.552, "c": 7.246, "beta": 109.48}, "sites": [["Pb", "2a", 0, 0, 0], ["Pb", "4g", 0, 0.3328, 0], ["Pb", "4h", 0, 0.1667, 0.5], ["Sn", "2d", 0, 0.5, 0.5], ["S", "4i", 0.2548, 0, 0.7487], ["S", "8j", 0.2461, 0.3359, 0.7463]], "relaxed_in": "r²SCAN+rVV10", "starting_structure": "a calculated one from the Alexandria database"}, "ground_state": {"method": "r²SCAN+rVV10", "program": "dft", "energy_above_hull_meV_per_atom": 19, "magnetic_order": "none"}, "notes_on_the_results": {"notes": ["By Löwdin's projections, Sn's valence shell holds 1.90 s and 1.61 p electrons, of which the p orbital along the axis of Vzz holds 0.53 electrons, and the two across it 0.54 each on average. These counts move charge from anions to cations, so they compare only between sites with like neighbours, and to about 0.03 electron. In our tests an imbalance of under 0.2 electron followed the gradient poorly. In a few test crystals an s electron was worth about +3.6 mm/s of shift, and a p electron −0.4."]}, "run_times": {"this_property": ["r²SCAN+rVV10 single point with electric field gradients (12 atoms, 5×5×5 k-mesh): 6 s on 16 vCPUs (AMD EPYC).", "r²SCAN+rVV10 single point (12 atoms, 5×5×5 k-mesh): 13 s on 16 vCPUs (Intel Xeon).", "Together these used 5.1 vCPU-minutes."]}}